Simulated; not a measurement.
{"formula": "RbCoAlCl6", "space_group": "C2", "property": "magnetic ground state among collinear orders", "method": {"name": "r²SCAN+U+rVV10 (U = 2.3 eV on Co)", "program": "dft", "known_error": "On oxides and halides with a U in our tests, it told rightly whether a magnet has a net moment or is an antiferromagnet in 158 of 184, missed measured ordered moments by 0.3 μB on average, and gave an order to 10 of 11 that really have none. Its competing phases and elements may have used any of our builds. Put on one zero, their energies agreed within 0.13 meV per atom in nine of ten, but about one magnetic run in fifty ended in another state."}, "notes": ["The moments are spins alone, and a site's is that within a sphere whose radius is about 0.4 of its atom's shortest bond.", "A label such as Cl3 counts that element's sites, in the structure's order.", "The crystal's structure is within 0.1 Å of space group P312.", "In our tests on five chlorides and bromides, the gap in r²SCAN with a U was up to 1.5 eV too narrow.", "With a U, an order of the d orbitals can distort a crystal far more than it really does."], "caution": "Some of these results are doubtful; see the notes after them.", "structure": {"cell": {"a": 6.174, "b": 10.731, "c": 7.292, "beta": 90.06}, "sites": [["Rb", "2a", 0, 0, 0], ["Co", "2b", 0, 0.667, 0.5], ["Al", "2b", 0, 0.334, 0.5], ["Cl", "4c", 0.1292, 0.4937, 0.6869], ["Cl", "4c", 0.172, 0.187, 0.6852], ["Cl", "4c", 0.1919, 0.8211, 0.6836]], "relaxed_in": "r²SCAN+U+rVV10 (U = 2.3 eV on Co)", "starting_structure": "a calculated one from the Alexandria database"}, "values": {"magnetic_order": "antiferromagnetic", "kind_of_order_is_decided_in_this_method": false, "net_moment_μB_per_formula_unit": 0.0, "site_moments_μB": {"Co": [2.67, -2.67], "Cl3": [0.03, -0.03], "Cl2": [0.03, -0.03], "Cl1": [0.03, -0.03]}, "list_of_orders": [{"order": "the ground state's order (spins opposed in all of the Co–Co pairs at 6.17 Å, half at 6.19 Å and all at 7.29 Å)", "energy_meV_per_magnetic_atom": -0.4}, {"order": "spins opposed in all of the Co–Co pairs at 6.17 Å, half at 6.19 Å and none at 7.29 Å", "energy_meV_per_magnetic_atom": -0.4}, {"order": "spins opposed in none of the Co–Co pairs at 6.17 Å, all at 6.19 Å and none at 7.29 Å", "energy_meV_per_magnetic_atom": -0.1}, {"order": "spins opposed in none of the Co–Co pairs at 6.17 Å, all at 6.19 Å and all at 7.29 Å", "energy_meV_per_magnetic_atom": -0.1}, {"order": "parallel spins", "energy_meV_per_magnetic_atom": 0}]}, "ground_state": {"method": "r²SCAN+U+rVV10", "program": "dft", "energy_above_hull_meV_per_atom": 60}, "notes_on_the_results": {"notes": ["By their coarse meshes of k-points, the list's energies can be several meV off.", "The lowest orders that were compared lie within 1 meV per magnetic atom of each other, so in this method the crystal would order only below about 10 K, if at all, unless other pairs of spins couple more strongly.", "The crystal's relaxation began in space group P312 with 9 atoms in the primitive cell, and didn't keep that symmetry.", "The magnetic order is undecided, since the lowest states are too close to rank with confidence. One of them has a net moment of 3.0 μB per formula unit, and the values are for another. Spins are opposed in all of the Co–Co pairs at 6.17 Å and in half at 6.19 Å. The spins form alternating (1 1 −1) layers, 4.3 Å apart. With its spins parallel, the net moment is 3.00 μB per formula unit, which counts the spin outside the spheres too.", "This is the lowest state found from seven collinear starts. The list's distances and energies, per Co, are from rougher runs with fewer k-points, on the structure relaxed from parallel spins. With the full k-points, and relaxed only where that promised a gain, this state lies 0.4 meV per Co below parallel spins. Relaxing this order promised next to no gain, so its structure is the one to which the parallel start relaxed. The list leaves out further states, from 0.0 up.", "The electrons with a U may settle in several states, and this is the lowest that a search found in this cell. The orbitals with a U have less symmetry than the starting structure, and the atoms were free to follow. A run that starts from free atoms' orbitals, with high parallel spins, ends instead in a metal. That lies 103 meV per atom above the lowest state that a search of the orbitals finds, with both on a starting guess that a learned potential had relaxed and DFT hadn't."]}}